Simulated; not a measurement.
{"formula": "NbTe2", "space_group": "R3m", "property": "core-level shift in X-ray photoemission", "of": {"line": "Nb 3d", "reference": "niobium, in space group 229"}, "method": {"name": "r²SCAN without spin–orbit coupling, with a core electron lifted to the Fermi level on one atom in a supercell of 48 atoms, and the valence electrons relaxed (ΔSCF). Our own script subtracts the reference crystal's result", "program": "VASP 6.6.1", "known_error": "Our only tests on magnets were ten lines of Fe, Co, Ni, NiO, Co₃Sn₂S₂, CuBi₂O₄ and VN (to which r²SCAN gives moments), of which divalent Cu's lay 1.5 eV below the measured one, and the others from 0.7 below to 0.4 above, while in ionic oxides without moments most lines were about 1 eV too high."}, "notes": ["A positive shift is a higher binding energy than the reference's. The initial-state part is from the level's depth in the ground state, and the screening part is positive where the hole is screened less well than in the reference. Satellites, vibrations and surfaces are left out.", "The level's depth is from the crystal's own cell, and the screening part from two runs of the supercell with the same settings, with the hole and without. There the hole's atom is a species of its own, and the others may have softer PAW files.", "The reference was calculated at its measured structure.", "The remaining notes are on the crystal's structure and ground state.", "r²SCAN+rVV10 can give a metal moments that are too large, or that the real one lacks, and can choose the wrong order."], "caution": "The crystal's structure or ground state is in some doubt; see the notes after the results.", "structure": {"cell": {"a": 3.708, "c": 20.865}, "sites": [["Nb", "3a", 0, 0, 0], ["Te", "3a", 0, 0, 0.2464], ["Te", "3a", 0, 0, 0.4208]], "relaxed_in": "r²SCAN+rVV10", "starting_structure": "a calculated one from the Open Quantum Materials Database"}, "values": {"binding_energy_from_the_fermi_level_eV": 203.25, "binding_energy_shift_eV": 0.95, "initial_state_part_eV": 1.22, "screening_part_eV": -0.27, "counted_from": "the Fermi level", "reference_counted_from": "the Fermi level"}, "ground_state": {"method": "r²SCAN+rVV10", "program": "our DFT code", "energy_above_hull_meV_per_atom": 0, "magnetic_order": "ferromagnetic", "kind_of_order_is_decided_in_this_method": false}, "notes_on_the_results": {"notes": ["The spins were started in the crystal's ferromagnetic order. The reference, niobium, is calculated with no moments allowed, so any shift includes what the moments themselves do. The calculated moment on Nb, if it is real, would split the line into a multiplet. That is left out, since the level is averaged over both spins, so a spectrum's tallest peak may lie elsewhere.", "The remaining notes are on the crystal's structure and ground state.", "The magnetic order is undecided, since the lowest states are too close to rank with confidence."]}, "run_times": {"this_property": ["VASP, r²SCAN ground state with its core levels, 2 runs: 19 s (1 atom, 23×23×23 k-mesh) and 1.8 min (3 atoms, 2,916 k-points, spin-polarised) on 16 vCPUs.", "VASP, r²SCAN ΔSCF core-level binding energy from a ground state and a core-hole run, 2 runs: 7.2 min (27 atoms, 4×4×4 k-mesh) and 24 min (48 atoms, 3×3×3 k-mesh, spin-polarised) on 16 vCPUs.", "Together these used 9.0 vCPU-hours.", "Its runs, timed or not, include those on its reference."]}}